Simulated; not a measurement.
{"formula": "Rb3TiF7", "space_group": "P4/mbm", "property": "dielectric response", "method": {"name": "r²SCAN perturbation theory, at 0 K", "program": "dft", "known_error": "In our tests against measurements, in r²SCAN, electronic permittivities under 5, in transition metals' compounds, were typically 10% off (4 crystals), and static ones under 20 were 4% off (85, mostly measured at room temperature)."}, "notes": ["The indices and the reflectance, at normal incidence, hold well below the gap and above the vibrations, and the polarisability is by Clausius and Mossotti's relation. A single permittivity is a mean over directions, and the single index and the reflectance follow from the mean electronic permittivity. The principal indices are listed lowest first, and the birefringence is their spread.", "Tensors have x along a and y in the plane of a and b, and a Born tensor is that of the atom at its site's listed position, with a row for each direction of the field. An element's sites are numbered in the structure's order.", "The listed frequencies are harmonic, at Γ and transverse, with each degenerate set given once. Stability away from Γ wasn't calculated.", "The remaining notes are on the crystal's structure and ground state.", "The gap of a halide in r²SCAN is typically 25 to 35% too narrow, by our tests."], "structure": {"cell": {"a": 8.075, "c": 5.949}, "sites": [["Rb", "2a", 0, 0, 0], ["Rb", "4h", 0.1898, 0.6898, 0.5], ["Ti", "2d", 0, 0.5, 0], ["F", "2b", 0, 0, 0.5], ["F", "4g", 0.1636, 0.6636, 0], ["F", "8k", 0.3863, 0.8863, 0.2263]], "relaxed_in": "r²SCAN", "starting_structure": "a measured one from the Crystallography Open Database"}, "values": {"static_permittivity": 9.79, "electronic_permittivity": 2.19, "ionic_permittivity": 7.6, "refractive_index": 1.48, "principal_refractive_indices": [1.475, 1.475, 1.49], "birefringence": 0.015, "reflectance_below_the_gap": 0.037, "electronic_polarisability_Å3_per_formula_unit": 13.2, "static_permittivity_tensor": [[9.75, 0, 0], [0, 9.75, 0], [0, 0, 9.89]], "electronic_permittivity_tensor": [[2.18, 0, 0], [0, 2.18, 0], [0, 0, 2.22]], "born_charges_e": [{"site": "Rb1", "mean": 1.23, "tensor": [[1.25, 0.03, 0], [-0.03, 1.25, 0], [0, 0, 1.19]]}, {"site": "Rb2", "mean": 1.26, "tensor": [[1.23, 0.09, 0], [0.09, 1.23, 0], [0, 0, 1.32]]}, {"site": "Ti", "mean": 4.3, "tensor": [[4.21, 0.07, 0], [0.07, 4.21, 0], [0, 0, 4.48]]}, {"site": "F1", "mean": -1.2, "tensor": [[-1.2, 0.03, 0], [-0.03, -1.2, 0], [0, 0, -1.21]]}, {"site": "F2", "mean": -1.12, "tensor": [[-1.3, -0.57, 0], [-0.57, -1.3, 0], [0, 0, -0.76]]}, {"site": "F3", "mean": -1.15, "tensor": [[-1.03, -0.31, 0.44], [-0.31, -1.03, 0.44], [0.45, 0.45, -1.4]]}], "infrared_active_frequencies_cm-1": [44, 53, 54, 70, 90, 97, 115, 123, 126, 151, 158, 191, 275, 288, 298, 561, 575, 625], "permittivity_that_each_adds": [1.33, 1.11, 1.1, 0.35, 0.06, 0.26, 0.46, 0.93, 1.14, 0.0, 0.07, 0.0, 0.05, 0.08, 0.05, 0.4, 0.21, 0.0], "other_optical_frequencies_cm-1": [33, 41, 48, 62, 64, 81, 91, 91, 91, 93, 103, 110, 119, 143, 151, 168, 270, 280, 285, 286, 286, 300, 482, 485, 504, 573, 610, 611], "highest_polar_longitudinal_frequency_cm-1": 658}, "ground_state": {"method": "r²SCAN", "program": "dft", "energy_above_hull_meV_per_atom": 7, "magnetic_order": "none"}, "notes_on_the_results": {"notes": ["Of the 7.60 that the ions add to the mean permittivity, 1.33 comes from the vibration at 44 cm⁻¹ (kinetic energy 76% Rb and 18% F), 1.14 from that at 126 cm⁻¹ (93% F) and 1.11 from that at 53 cm⁻¹ (90% Rb). The polar vibrations' mean frequency, weighted by what each adds and taken over inverse squares, is 66 cm⁻¹.", "The lowest optical vibration's kinetic energy is 99% F, and the highest one's 55% F and 44% Ti.", "The structure's symmetry forbids piezoelectricity."]}, "run_times": {"this_property": ["r²SCAN DFPT Γ-point phonons, permittivity and Born charges with their ground state (22 atoms, 24 k-points, further k-points of its own for the field's response): 43 s on 16 vCPUs (AMD EPYC)."]}}